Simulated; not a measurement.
{"formula": "CdZn4Se5", "space_group": "R3m", "property": "effective masses", "method": {"name": "r²SCAN without spin–orbit coupling or phonons, as the bare bands' conductivity masses, averaged over each edge's carriers at 300 K", "program": "The DFT code and BoltzTraP2 26.3.1", "known_error": "In our tests against HSE06 with spin–orbit coupling, r²SCAN's mean masses were 8% off for the electrons of 12 semiconductors and 13% off for the holes of nine, which were mostly too light."}, "notes": ["A carrier's mass is the harmonic mean over directions.", "The distance to the next band is the least at one k-point, among the states within 0.1 eV of the edge.", "Spin–orbit coupling splits a degenerate valence top, and can make the holes' density-of-states mass lighter.", "The remaining notes are on the crystal's structure and ground state.", "The gap in r²SCAN is typically 20 to 30% too narrow, by our tests."], "caution": "The crystal's structure or ground state is in some doubt; see the notes after the results.", "structure": {"cell": {"a": 4.061, "c": 50.14}, "sites": [["Cd", "3a", 0, 0, 0], ["Zn", "3a", 0, 0, 0.1979], ["Zn", "3a", 0, 0, 0.4018], ["Zn", "3a", 0, 0, 0.5958], ["Zn", "3a", 0, 0, 0.7998], ["Se", "3a", 0, 0, 0.0526], ["Se", "3a", 0, 0, 0.2468], ["Se", "3a", 0, 0, 0.4507], ["Se", "3a", 0, 0, 0.6445], ["Se", "3a", 0, 0, 0.8487]], "relaxed_in": "r²SCAN", "starting_structure": "a calculated one from the Alexandria database"}, "values": {"electron_mass_mₑ": 0.13, "electron_masses_by_direction_mₑ": {"in the ab plane": 0.13, "along c": 0.13}, "electron_density_of_states_mass_mₑ": 0.12, "effective_density_of_conduction_states_at_300_K_per_cm3": 1.1e+18, "conduction_bottom_at": "Γ", "distance_to_the_next_conduction_band_eV": 1.07, "hole_mass_mₑ": 1.1, "hole_masses_by_direction_mₑ": {"in the ab plane": 0.74, "along c": 37}, "hole_density_of_states_mass_mₑ": 2.1, "effective_density_of_valence_states_at_300_K_per_cm3": 7.7e+19, "valence_top_at": "Γ", "distance_to_the_next_valence_band_eV": 0.0}, "ground_state": {"method": "r²SCAN", "program": "dft", "energy_above_hull_meV_per_atom": 17, "magnetic_order": "none"}, "notes_on_the_results": {"notes": ["Two bands meet at the valence top.", "The remaining notes are on the crystal's structure and ground state.", "Another structure of this formula, one from the Materials Project in space group I-4m2, lies 8 meV per atom below the crystal."]}, "run_times": {"this_property": ["r²SCAN single point with band energies, 2 runs (10 atoms, 49 k-points): 13 s (bands at 28 k-points) and 24 s (bands at 67 k-points) on 4 vCPUs (AMD EPYC).", "r²SCAN single point with band energies, 4 runs (10 atoms, 49 k-points): from 9 s (bands at 99 k-points) to 20 s (bands at 320 k-points) on 16 vCPUs (AMD EPYC), summing to 61 s.", "BoltzTraP2, band interpolation and Boltzmann transport (10 atoms, 6 bands, 290 irreducible k-points): 8 s on 4 vCPUs (AMD EPYC).", "Together these used 19 vCPU-minutes."]}}